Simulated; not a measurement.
{"material": "TiAl₃ on ZnO(10-10)", "family": "contacts to zinc oxide and gallium oxide", "design": {"semiconductor": "ZnO", "face": "(10-10)", "contact": "TiAl3"}, "name": "TiAl₃ on ZnO(10-10)", "semiconductor": "ZnO", "semiconductor_face": "(10-10)", "contact": "TiAl3", "contact_structure": "D0₂₂", "contact_space_group": "I4/mmm", "spin": "none, so any magnetic order is left out", "terminating_element": null, "segregated_element": null, "method": "Periodic cells of alternating semiconductor and contact, each with two interfaces and its own orientation of the contact, which takes the strain. The learned potential PET-MAD chose each cell's endings and arrangement. Our DFT code then relaxed all but the semiconductor's middle in r²SCAN (PAW, 480 eV). A barrier joins r²SCAN's Fermi level to the bulk's HSE06 band edges through the electrostatic potential in that middle, with spin–orbit coupling in the valence edge. It and the interface energy are means of the cell's two interfaces. The interface energy is against the bulk semiconductor and the strained contact, whose strain energy is the learned potential's, at the chemical potentials given, which are in the middle of any range that is left free, and against the pure element for any added atoms. That with no reservoir has each cell at the potentials that favour it least, of those that the two crystals allow. A relaxation has settled once its forces are under 0.12 eV/Å and the next step promises under 0.03 eV, or once they are under 0.35 eV/Å and two steps have gained under 0.03 eV.", "check_against_measurements": {"summary": "This method failed its comparison with measurements on such contacts. Against published electron barriers of 28 contacts on ZnO and β-Ga₂O₃, it was 0.57 eV off (root mean square), and 0.28 eV too low on average. The difference between two contacts was 0.75 eV off, which is worse than the 0.25 eV of predicting none, as it makes barriers vary with the metal far more than measured ones do. Compounds and interface energies are unchecked. That comparison came before the search was made to favour stoichiometric faces, and a rerun of most of its cases was still worse than predicting none. The calculated gaps of ZnO and β-Ga₂O₃ are only 2.50 and 4.19 eV, against a measured 3.35 (as quoted in Allen's thesis, University of Canterbury, 2008) and 4.88 (as quoted by Mock et al., Physical Review B 96, 245205, 2017), so hole barriers are probably too low. So these values are this method's, and aren't known to be a real contact's.", "properties": {}}, "notes": ["every interface is clean and at 0 K; the search lets the outer 3 to 4 Å of each crystal mix, which for a reactive metal can take up most or all of the contact, as that may be only 11 Å thick", "the search is short and can miss the lowest arrangement, and the barriers have no image lowering or band bending", "the k-mesh is shifted to leave out the zone's centre, so states at a band's very edge aren't sampled; a negative barrier means that the Fermi level lies in the band, and its size is rough", "VASP supplied the band edges' small steps from the k-mesh to the true extrema, and the spin–orbit shift", "in choosing the cells, any more or less O than a stoichiometric face has was priced at whichever end of the semiconductor's range of chemical potentials favours it least"], "caution": "Some of these results are doubtful; see the notes after them.", "electron_barrier_eV": -0.08, "hole_barrier_eV": 2.58, "hse06_band_gap_eV": 2.5, "interface_energy_J_per_m2": -1.22, "interface_energy_with_no_reservoir_J_per_m2": 0.21, "values_are": "means over the cells", "cells_without_a_result": 0, "barrier_standard_error_eV": 0.27, "barrier_standard_error_is": "from the 0.27 eV by which such a contact's cells usually scatter", "chemical_potentials_against_the_elements_eV": {"Zn": -1.64, "O": -1.64, "Ti": -0.87, "Al": -0.29}, "cells": [{"contact_face": "(112)", "contact_strains_percent": [-3.4, -4.1], "area_angstrom2": 50.8, "formula": "Al36O54Ti11Zn49", "electron_barrier_eV": -0.08, "hole_barrier_eV": 2.58, "interface_energy_J_per_m2": -1.22, "rough_electron_barriers_at_the_semiconductors_upper_and_lower_faces_from_the_field_in_its_middle_eV": [-0.13, -0.03], "k_mesh": [6, 4, 1], "largest_force_eV_per_angstrom": 0.046, "relaxation_settled": true, "thickest_mixed_layer_angstrom": 2.0, "contact_atoms": 47, "contact_atoms_over_3.6_angstrom_from_the_semiconductors": 25, "structure_from_the_learned_potential": {"lattice_angstrom": [[0.0, 5.226, 0.0], [-9.716, 0.0, 0.0], [3.496, -2.601, 37.993]], "species": ["Al", "Al", "Al", "Al", "Al", "Ti", "Al", "Ti", "Zn", "Al", "Al", "Al", "Al", "Ti", "Al", "O", "O", "O", "O", "Al", "Zn", "O", "O", "Zn", "Zn", "O", "Zn", "O", "Zn", "O", "O", "Zn", "Zn", "O", "Zn", "O", "Zn", "O", "Zn", "O", "O", "O", "Zn", "Zn", "Zn", "Zn", "O", "Zn", "O", "Zn", "O", "Zn", "O", "Zn", "O", "Zn", "O", "Zn", "O", "Zn", "O", "Zn", "O", "Zn", "O", "Zn", "O", "Zn", "O", "Zn", "O", "Zn", "O", "Zn", "O", "Zn", "O", "Zn", "O", "Zn", "O", "Zn", "O", "Zn", "O", "Zn", "O", "Zn", "O", "Zn", "O", "Zn", "O", "Zn", "Zn", "Zn", "O", "O", "O", "O", "O", "Zn", "Zn", "Zn", "O", "Zn", "Zn", "O", "Zn", "O", "O", "O", "Al", "O", "O", "Zn", "Zn", "Al", "O", "Al", "O", "Al", "Ti", "Ti", "Al", "Al", "Ti", "Al", "Al", "Ti", "Al", "Al", "Al", "Al", "Al", "Al", "Al", "Al", "Al", "Al", "Ti", "Ti", "Al", "Al", "Al", "Al", "Al", "Al", "Ti", "Ti"], "cartesian_positions_angstrom": [[-0.86, 3.832, -16.063], [-8.145, 2.485, -16.029], [-3.257, 2.526, -15.85], [-8.144, 5.135, -15.835], [-5.705, 3.844, -15.826], [-0.839, 1.189, -15.846], [-3.289, 5.15, -15.806], [-5.741, 1.215, -15.807], [-9.637, 3.192, -13.94], [-6.734, 2.501, -13.787], [-1.876, 4.89, -13.573], [-4.268, 1.024, -13.522], [-6.692, 5.087, -13.311], [-4.331, 3.66, -13.337], [-9.319, 0.845, -13.158], [-3.4, 2.171, -12.497], [-5.154, 5.201, -12.306], [-8.063, 0.063, -12.121], [-1.143, 0.77, -12.085], [-1.72, 2.519, -12.085], [-8.251, 3.09, -11.954], [-1.614, 3.125, -10.407], [-4.874, 3.201, -10.274], [-4.874, 5.111, -10.245], [-1.585, 5.125, -10.238], [-8.138, 3.22, -10.086], [-8.072, 5.221, -10.055], [-3.213, 0.562, -9.437], [-3.34, 2.537, -9.377], [-6.43, 0.619, -9.317], [-0.028, 0.572, -9.292], [-6.405, 2.597, -9.317], [-0.049, 2.536, -9.241], [-3.222, 3.205, -7.535], [-3.239, 5.186, -7.497], [-6.477, 3.226, -7.452], [-6.457, 5.2, -7.415], [-0.03, 3.213, -7.439], [-0.01, 5.184, -7.374], [-4.826, 0.619, -6.555], [-1.648, 0.605, -6.544], [-8.092, 0.615, -6.539], [-4.841, 2.603, -6.536], [-8.09, 2.597, -6.519], [-1.658, 2.582, -6.508], [-4.854, 0.005, -4.658], [-4.855, 3.249, -4.688], [-1.624, 0.0, -4.646], [-1.622, 3.248, -4.676], [-8.095, 0.001, -4.643], [-8.099, 3.25, -4.675], [-6.478, 2.62, -3.74], [-6.478, 0.64, -3.74], [-3.239, 2.62, -3.74], [-3.239, 0.64, -3.74], [0.0, 2.62, -3.74], [0.0, 0.64, -3.74], [-3.239, 0.008, -1.87], [-3.239, 3.253, -1.87], [0.0, 0.008, -1.87], [0.0, 3.253, -1.87], [-6.478, 0.008, -1.87], [-6.478, 3.253, -1.87], [-4.858, 2.62, -0.935], [-4.858, 0.64, -0.935], [-1.619, 2.62, -0.935], [-1.619, 0.64, -0.935], [-8.097, 2.62, -0.935], [-8.097, 0.64, -0.935], [-1.619, 0.008, 0.935], [-1.619, 3.253, 0.935], [-8.097, 0.008, 0.935], [-8.097, 3.253, 0.935], [-4.858, 0.008, 0.935], [-4.858, 3.253, 0.935], [-3.239, 2.62, 1.87], [-3.239, 0.64, 1.87], [0.0, 2.62, 1.87], [0.0, 0.64, 1.87], [-6.478, 2.62, 1.87], [-6.478, 0.64, 1.87], [0.0, 0.008, 3.74], [0.0, 3.253, 3.74], [-6.478, 0.008, 3.74], [-6.478, 3.253, 3.74], [-3.239, 0.008, 3.74], [-3.239, 3.253, 3.74], [-1.623, 2.618, 4.653], [-1.625, 0.639, 4.68], [-8.096, 2.62, 4.646], [-8.095, 0.645, 4.656], [-4.857, 2.618, 4.659], [-4.854, 0.637, 4.683], [-8.076, 5.2, 6.474], [-4.821, 5.198, 6.513], [-1.659, 5.211, 6.516], [-1.644, 3.229, 6.562], [-8.09, 3.222, 6.556], [-4.862, 3.217, 6.574], [0.003, 0.615, 7.374], [-6.456, 0.595, 7.424], [-0.02, 2.584, 7.411], [-6.476, 2.566, 7.45], [-3.246, 2.583, 7.499], [-3.244, 0.602, 7.531], [-9.613, 5.187, 9.179], [-6.482, 5.154, 9.241], [-9.602, 3.21, 9.354], [-3.26, 5.216, 9.388], [-3.294, 3.221, 9.388], [-6.627, 3.166, 9.454], [-8.047, 0.765, 10.005], [-8.154, 2.506, 10.123], [-1.492, 0.757, 10.104], [-4.947, 0.549, 10.311], [-4.838, 2.63, 10.483], [-1.706, 2.782, 10.547], [-1.293, 0.088, 11.726], [-8.523, 2.503, 11.894], [-5.32, 5.181, 12.054], [-9.323, 4.939, 12.202], [-0.15, 3.274, 12.865], [-7.967, 0.898, 12.738], [-2.949, 3.722, 12.926], [-5.481, 2.58, 12.973], [-3.222, 1.116, 13.052], [-1.481, 1.263, 15.116], [-6.464, 3.864, 15.085], [-1.501, 3.869, 15.184], [-6.388, 1.244, 15.199], [-3.962, 2.525, 15.216], [-8.79, 2.469, 15.226], [-3.984, 5.109, 15.213], [-8.815, 5.126, 15.27], [-4.998, 1.232, 17.492], [-0.15, 1.229, 17.49], [-2.557, 2.541, 17.491], [-7.426, 2.55, 17.506], [-2.568, 5.145, 17.485], [-7.434, 5.154, 17.5], [-0.135, 3.84, 17.522], [-5.005, 3.842, 17.492], [-3.578, 3.842, 19.792], [-8.468, 3.842, 19.822], [-1.179, 5.166, 19.844], [-6.054, 5.144, 19.758], [-1.181, 2.535, 19.838], [-6.028, 2.536, 19.806], [-8.496, 1.234, 19.78], [-3.609, 1.236, 19.812]]}, "structure_relaxed_in_r2scan": {"lattice_angstrom": [[0.0, 5.226, 0.0], [-9.716, 0.0, 0.0], [3.506, -2.584, 38.032]], "species": ["Al", "Al", "Al", "Al", "Al", "Ti", "Al", "Ti", "Zn", "Al", "Al", "Al", "Al", "Ti", "Al", "O", "O", "O", "O", "Al", "Zn", "O", "O", "Zn", "Zn", "O", "Zn", "O", "Zn", "O", "O", "Zn", "Zn", "O", "Zn", "O", "Zn", "O", "Zn", "O", "O", "O", "Zn", "Zn", "Zn", "Zn", "O", "Zn", "O", "Zn", "O", "Zn", "O", "Zn", "O", "Zn", "O", "Zn", "O", "Zn", "O", "Zn", "O", "Zn", "O", "Zn", "O", "Zn", "O", "Zn", "O", "Zn", "O", "Zn", "O", "Zn", "O", "Zn", "O", "Zn", "O", "Zn", "O", "Zn", "O", "Zn", "O", "Zn", "O", "Zn", "O", "Zn", "O", "Zn", "Zn", "Zn", "O", "O", "O", "O", "O", "Zn", "Zn", "Zn", "O", "Zn", "Zn", "O", "Zn", "O", "O", "O", "Al", "O", "O", "Zn", "Zn", "Al", "O", "Al", "O", "Al", "Ti", "Ti", "Al", "Al", "Ti", "Al", "Al", "Ti", "Al", "Al", "Al", "Al", "Al", "Al", "Al", "Al", "Al", "Al", "Ti", "Ti", "Al", "Al", "Al", "Al", "Al", "Al", "Ti", "Ti"], "cartesian_positions_angstrom": [[-0.851, 3.798, -16.068], [-8.132, 2.445, -16.042], [-3.231, 2.513, -15.862], [-8.125, 5.093, -15.823], [-5.66, 3.819, -15.886], [-0.826, 1.161, -15.83], [-3.253, 5.144, -15.822], [-5.722, 1.193, -15.808], [-9.581, 3.217, -13.94], [-6.728, 2.551, -13.848], [-1.873, 4.891, -13.589], [-4.29, 1.062, -13.486], [-6.688, 5.107, -13.285], [-4.309, 3.71, -13.418], [-9.348, 0.844, -13.21], [-3.446, 2.218, -12.471], [-5.161, 5.228, -12.281], [-8.061, 0.177, -12.138], [-1.165, 0.821, -12.117], [-1.748, 2.584, -12.135], [-8.136, 3.063, -11.956], [-1.614, 3.152, -10.434], [-4.886, 3.238, -10.158], [-4.884, 5.137, -10.263], [-1.591, 5.153, -10.313], [-8.148, 3.249, -10.088], [-8.087, 5.25, -10.106], [-3.203, 0.574, -9.442], [-3.312, 2.552, -9.386], [-6.456, 0.63, -9.311], [-0.043, 0.588, -9.309], [-6.435, 2.606, -9.288], [-0.072, 2.555, -9.27], [-3.215, 3.212, -7.516], [-3.237, 5.191, -7.525], [-6.491, 3.235, -7.411], [-6.464, 5.204, -7.432], [-0.035, 3.218, -7.449], [-0.016, 5.191, -7.411], [-4.826, 0.623, -6.56], [-1.648, 0.608, -6.546], [-8.104, 0.618, -6.54], [-4.838, 2.609, -6.545], [-8.11, 2.598, -6.518], [-1.652, 2.584, -6.509], [-4.854, 0.005, -4.673], [-4.854, 3.249, -4.681], [-1.624, 0.001, -4.659], [-1.621, 3.248, -4.668], [-8.096, 0.001, -4.655], [-8.101, 3.25, -4.666], [-6.478, 2.62, -3.74], [-6.478, 0.64, -3.74], [-3.239, 2.62, -3.74], [-3.239, 0.64, -3.74], [0.0, 2.62, -3.74], [0.0, 0.64, -3.74], [-3.239, 0.008, -1.87], [-3.239, 3.253, -1.87], [0.0, 0.008, -1.87], [0.0, 3.253, -1.87], [-6.478, 0.008, -1.87], [-6.478, 3.253, -1.87], [-4.858, 2.62, -0.935], [-4.858, 0.64, -0.935], [-1.619, 2.62, -0.935], [-1.619, 0.64, -0.935], [-8.097, 2.62, -0.935], [-8.097, 0.64, -0.935], [-1.619, 0.008, 0.935], [-1.619, 3.253, 0.935], [-8.097, 0.008, 0.935], [-8.097, 3.253, 0.935], [-4.858, 0.008, 0.935], [-4.858, 3.253, 0.935], [-3.239, 2.62, 1.87], [-3.239, 0.64, 1.87], [0.0, 2.62, 1.87], [0.0, 0.64, 1.87], [-6.478, 2.62, 1.87], [-6.478, 0.64, 1.87], [0.0, 0.008, 3.74], [0.0, 3.253, 3.74], [-6.478, 0.008, 3.74], [-6.478, 3.253, 3.74], [-3.239, 0.008, 3.74], [-3.239, 3.253, 3.74], [-1.622, 2.615, 4.666], [-1.628, 0.637, 4.666], [-8.095, 2.619, 4.665], [-8.094, 0.643, 4.646], [-4.859, 2.615, 4.674], [-4.853, 0.634, 4.67], [-8.082, 5.205, 6.487], [-4.828, 5.191, 6.513], [-1.681, 5.207, 6.516], [-1.66, 3.226, 6.557], [-8.096, 3.225, 6.556], [-4.876, 3.212, 6.57], [-0.022, 0.619, 7.332], [-6.452, 0.595, 7.407], [-0.033, 2.585, 7.434], [-6.485, 2.564, 7.485], [-3.258, 2.579, 7.521], [-3.261, 0.598, 7.529], [-9.658, 5.202, 9.162], [-6.499, 5.163, 9.25], [-9.626, 3.232, 9.343], [-3.291, 5.221, 9.406], [-3.331, 3.226, 9.382], [-6.643, 3.178, 9.45], [-8.082, 0.81, 9.871], [-8.181, 2.522, 10.114], [-1.528, 0.769, 10.083], [-4.983, 0.548, 10.338], [-4.851, 2.63, 10.503], [-1.748, 2.796, 10.574], [-1.317, 0.129, 11.715], [-8.538, 2.526, 11.875], [-5.328, 5.226, 12.106], [-9.335, 4.995, 12.138], [-0.1, 3.357, 12.862], [-8.029, 0.96, 12.864], [-2.931, 3.756, 12.954], [-5.445, 2.634, 13.005], [-3.225, 1.167, 13.04], [-1.423, 1.25, 15.09], [-6.445, 3.86, 15.074], [-1.474, 3.858, 15.2], [-6.336, 1.238, 15.221], [-3.924, 2.532, 15.24], [-8.757, 2.477, 15.254], [-3.951, 5.116, 15.219], [-8.785, 5.134, 15.318], [-4.962, 1.235, 17.51], [-0.12, 1.226, 17.504], [-2.524, 2.538, 17.524], [-7.388, 2.55, 17.529], [-2.531, 5.14, 17.512], [-7.395, 5.15, 17.529], [-0.095, 3.836, 17.553], [-4.968, 3.844, 17.491], [-3.545, 3.838, 19.816], [-8.424, 3.848, 19.854], [-1.144, 5.165, 19.856], [-6.014, 5.148, 19.771], [-1.15, 2.536, 19.848], [-5.983, 2.529, 19.836], [-8.463, 1.241, 19.79], [-3.579, 1.235, 19.836]]}}], "notes_on_the_results": {"notes": ["in cell 1 one or more of the contact's atoms have at least four O neighbours, as in their oxide, which the mixed layer's thickness can miss; the barrier is that of this reacted interface", "in cell 1 the two interfaces together hold much more O than the semiconductor's formula gives, as the search could add and remove atoms; a real contact with less O to draw on could have another barrier", "at electron barriers under 0.37 eV the Fermi level is inside r²SCAN's own conduction band, whose electrons may hold the barrier up", "in its cell the two crystals have mixed, so the interface isn't abrupt: the barrier there is that of the mixed layer found, and not of the contact's own crystal and face, and the interface energy includes the heat of that reaction, as far as this thin cell and short search let it go", "the search could add or remove atoms at the chemical potentials given, as if from a reservoir, and the interface energy includes what that gained; had the two crystals been their only source, with pure elements left over, the same cells would give 0.21 J/m², or less if those elements reacted in turn"]}, "run_times": ["structure search with the learned potential PET-MAD (150 atoms): 785 s on 16 vCPUs (AMD EPYC).", "r²SCAN relaxation in our DFT code (150 atoms): 279 s on 16 vCPUs (AMD EPYC).", "r²SCAN single point in our DFT code (150 atoms): 877 s on 16 vCPUs (AMD EPYC)."]}